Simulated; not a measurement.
{"material": "Si₀.₂₈₁₂₅Ge₀.₇₁₈₇₅/Si₀.₇₅Ge₀.₂₅ on Si₀.₂₅Ge₀.₇₅(001)", "family": "junctions of silicon, germanium and tin", "design": {"substrate": "Si0.25Ge0.75", "face": "001", "first": "Si0.28125Ge0.71875", "second": "Si0.75Ge0.25"}, "junction": "Si₀.₂₈₁₂₅Ge₀.₇₁₈₇₅/Si₀.₇₅Ge₀.₂₅ on Si₀.₂₅Ge₀.₇₅(001)", "substrate": "Si0.25Ge0.75", "face": "001", "method": "VASP. Each layer is strained to the substrate's lattice and relaxed in r²SCAN+rVV10. Its band edges are HSE06's, plus the shift that spin–orbit coupling gives the valence edge in r²SCAN. A superlattice of the two, relaxed in r²SCAN, lines them up. An alloy's conduction edge is the centre of its lowest unfolded valley. Its valence edge comes from the centre of its cell's three top levels, split again by the standard three-band formula, with its parents' calculated splitting under this strain and the cell's own strength of spin–orbit coupling.", "check_against_measurements": {"summary": "Against 19 measured junctions on (001), the barrier for holes missed by 0.10 eV on average, which passed narrowly. Most were measured by only one laboratory each, 17 have pure silicon as one side, and only three differ in tin, by up to 10%. The four barriers for electrons all join silicon to alloys with at most 35% germanium, so those in germanium-rich or tin alloys are unchecked, as are junctions of germanium with its tin alloys, the (110) face and the gaps.", "properties": {"barrier for holes": {"bar": "met", "least_change_taken_as_resolved": "0.2 eV"}, "barrier for electrons": {"bar": "missed, with only four measured junctions against the six needed, though those were 0.05 eV off on average", "least_change_taken_as_resolved": "0.2 eV"}}}, "limits": "The atoms are at rest and the interfaces abrupt. Each layer is taken as coherent and uniform, whether or not it could be grown so. This method's gaps are mostly too small, by up to about 0.3 eV in cubic III–V compounds, 0.5 in cubic II–VI ones and 0.9 in ZnO, so it can close a narrow gap that is really open. Against the centre of the top levels in cells of 256 atoms, in r²SCAN without spin–orbit coupling, an alloy's valence edge was mostly within 0.04 eV, but up to 0.12 too low in alloys of very unlike anions, whose highest, partly localised level lay up to 0.18 above it. The small cell also mixes the valleys, so the conduction edge can lie 0.3 eV above the cell's lowest level, and is then uncertain by about 0.1.", "definition": "A barrier is the step in energy that a carrier meets in passing from the first layer into the second, as the mean of the superlattice's two interfaces. For electrons it is the second layer's conduction edge less the first's, and for holes the first layer's valence edge less the second's.", "barriers_eV": {"HSE06": {"electrons": -0.467, "holes": 0.193}, "HSE06 with spin–orbit coupling": {"electrons": -0.467, "holes": 0.253}}, "alignment_as_calculated": "of type II, with electrons in the second layer and holes in the first, whose edges lie 0.45 eV apart", "first_layer": {"material": "Si0.28125Ge0.71875", "cell": "one special quasirandom structure of 32 atoms", "unstrained_a_by_Vegards_law_A": 5.589, "mean_strain_in_plane_percent": 0.13, "strain_along_growth_axis_percent": -0.29, "mean_tensile_stress_in_plane_GPa": 0.4, "mean_bond_lengths_A": {"Ge–Ge": 2.442, "Si–Ge": 2.402, "Si–Si": 2.368}, "band_gap_eV": {"HSE06": 0.987, "HSE06 with spin–orbit coupling": 0.917}, "HSE06_valleys_above_conduction_edge_eV": {"Δ": [0.07, 0.06, 0.0], "X": [0.2, 0.16, 0.09], "L": [0.17, 0.17, 0.14, 0.16], "Γ": [0.79]}, "splitting_of_top_two_valence_bands_from_its_parents_under_this_strain_eV": 0.011, "small_cells_own_highest_level_above_the_valence_edge_eV": 0.002, "structure_before_relaxing": {"cell_A": [[7.914, 0.0, 0.0], [0.0, 7.914, 0.0], [0.0, 0.0, 11.165]], "symbols": ["Si", "Si", "Si", "Ge", "Ge", "Si", "Ge", "Ge", "Ge", "Ge", "Ge", "Si", "Ge", "Ge", "Ge", "Si", "Ge", "Si", "Ge", "Ge", "Ge", "Ge", "Ge", "Ge", "Si", "Ge", "Ge", "Ge", "Ge", "Ge", "Ge", "Si"], "positions_A": [[0.0, 0.0, 0.698], [1.978, 0.0, 2.093], [1.978, 1.978, 3.489], [0.0, 1.978, 4.885], [0.0, 0.0, 6.28], [1.978, 0.0, 7.676], [1.978, 1.978, 9.071], [0.0, 1.978, 10.467], [0.0, 3.957, 0.698], [1.978, 3.957, 2.093], [1.978, 5.935, 3.489], [0.0, 5.935, 4.885], [0.0, 3.957, 6.28], [1.978, 3.957, 7.676], [1.978, 5.935, 9.071], [0.0, 5.935, 10.467], [3.957, 0.0, 0.698], [5.935, 0.0, 2.093], [5.935, 1.978, 3.489], [3.957, 1.978, 4.885], [3.957, 0.0, 6.28], [5.935, 0.0, 7.676], [5.935, 1.978, 9.071], [3.957, 1.978, 10.467], [3.957, 3.957, 0.698], [5.935, 3.957, 2.093], [5.935, 5.935, 3.489], [3.957, 5.935, 4.885], [3.957, 3.957, 6.28], [5.935, 3.957, 7.676], [5.935, 5.935, 9.071], [3.957, 5.935, 10.467]]}, "structure_after_relaxing": {"cell_A": [[7.914, 0.0, 0.0], [0.0, 7.914, 0.0], [0.0, 0.0, 11.145]], "symbols": ["Si", "Si", "Si", "Ge", "Ge", "Si", "Ge", "Ge", "Ge", "Ge", "Ge", "Si", "Ge", "Ge", "Ge", "Si", "Ge", "Si", "Ge", "Ge", "Ge", "Ge", "Ge", "Ge", "Si", "Ge", "Ge", "Ge", "Ge", "Ge", "Ge", "Si"], "positions_A": [[0.004, -0.022, 0.724], [1.951, 0.013, 2.084], [1.977, 1.952, 3.439], [0.03, 1.969, 4.843], [0.031, -0.029, 6.27], [1.979, -0.013, 7.675], [1.974, 1.949, 9.043], [0.004, 1.942, 10.475], [0.009, 3.98, 0.674], [2.001, 3.941, 2.084], [1.952, 5.961, 3.471], [0.005, 5.942, 4.864], [0.004, 3.984, 6.234], [1.969, 3.97, 7.673], [1.979, 5.967, 9.096], [0.009, 5.971, 10.481], [3.953, -0.026, 0.73], [5.963, -0.01, 2.064], [5.936, 1.948, 3.443], [3.927, 1.96, 4.843], [3.927, -0.002, 6.293], [5.936, -0.009, 7.669], [5.94, 1.974, 9.066], [3.952, 1.995, 10.474], [3.948, 3.984, 0.682], [5.914, 3.97, 2.062], [5.963, 5.968, 3.478], [3.953, 5.952, 4.864], [3.952, 3.957, 6.257], [5.944, 3.966, 7.668], [5.935, 5.94, 9.119], [3.948, 5.923, 10.481]]}}, "second_layer": {"material": "Si0.75Ge0.25", "cell": "one special quasirandom structure of 32 atoms", "unstrained_a_by_Vegards_law_A": 5.486, "mean_strain_in_plane_percent": 2.01, "strain_along_growth_axis_percent": -1.72, "mean_tensile_stress_in_plane_GPa": 3.5, "mean_bond_lengths_A": {"Ge–Ge": 2.45, "Si–Ge": 2.41, "Si–Si": 2.377}, "band_gap_eV": {"HSE06": 0.713, "HSE06 with spin–orbit coupling": 0.704}, "HSE06_valleys_above_conduction_edge_eV": {"Δ": [0.35, 0.36, 0.0], "X": [0.43, 0.46, 0.16], "L": [0.82, 0.83, 0.82, 0.83], "Γ": [2.16]}, "splitting_of_top_two_valence_bands_from_its_parents_under_this_strain_eV": 0.227, "small_cells_own_highest_level_above_the_valence_edge_eV": 0.003, "structure_before_relaxing": {"cell_A": [[7.914, 0.0, 0.0], [0.0, 7.914, 0.0], [0.0, 0.0, 10.769]], "symbols": ["Si", "Si", "Si", "Ge", "Ge", "Si", "Si", "Si", "Si", "Si", "Si", "Si", "Ge", "Si", "Ge", "Si", "Si", "Si", "Si", "Si", "Ge", "Si", "Si", "Si", "Si", "Ge", "Ge", "Si", "Si", "Ge", "Si", "Si"], "positions_A": [[0.0, 0.0, 0.673], [1.978, 0.0, 2.019], [1.978, 1.978, 3.365], [0.0, 1.978, 4.712], [0.0, 0.0, 6.058], [1.978, 0.0, 7.404], [1.978, 1.978, 8.75], [0.0, 1.978, 10.096], [0.0, 3.957, 0.673], [1.978, 3.957, 2.019], [1.978, 5.935, 3.365], [0.0, 5.935, 4.712], [0.0, 3.957, 6.058], [1.978, 3.957, 7.404], [1.978, 5.935, 8.75], [0.0, 5.935, 10.096], [3.957, 0.0, 0.673], [5.935, 0.0, 2.019], [5.935, 1.978, 3.365], [3.957, 1.978, 4.712], [3.957, 0.0, 6.058], [5.935, 0.0, 7.404], [5.935, 1.978, 8.75], [3.957, 1.978, 10.096], [3.957, 3.957, 0.673], [5.935, 3.957, 2.019], [5.935, 5.935, 3.365], [3.957, 5.935, 4.712], [3.957, 3.957, 6.058], [5.935, 3.957, 7.404], [5.935, 5.935, 8.75], [3.957, 5.935, 10.096]]}, "structure_after_relaxing": {"cell_A": [[7.914, 0.0, 0.0], [0.0, 7.914, 0.0], [0.0, 0.0, 10.783]], "symbols": ["Si", "Si", "Si", "Ge", "Ge", "Si", "Si", "Si", "Si", "Si", "Si", "Si", "Ge", "Si", "Ge", "Si", "Si", "Si", "Si", "Si", "Ge", "Si", "Si", "Si", "Si", "Ge", "Ge", "Si", "Si", "Ge", "Si", "Si"], "positions_A": [[0.003, 0.008, 0.68], [1.986, -0.003, 2.011], [2.006, 1.978, 3.327], [0.003, 1.969, 4.67], [0.005, -0.021, 6.095], [1.983, 0.024, 7.445], [1.983, 1.977, 8.771], [0.01, 1.976, 10.109], [0.023, 3.951, 0.653], [1.982, 3.96, 2.003], [1.982, 5.936, 3.349], [0.032, 5.942, 4.699], [0.027, 3.975, 6.064], [2.007, 3.932, 7.422], [1.988, 5.936, 8.778], [-0.017, 5.939, 10.136], [3.953, 0.004, 0.675], [5.927, 0.025, 1.999], [5.906, 1.957, 3.354], [3.952, 1.996, 4.691], [3.952, 0.007, 6.072], [5.931, -0.003, 7.46], [5.932, 1.958, 8.796], [3.948, 1.972, 10.114], [3.933, 3.954, 0.648], [5.932, 3.931, 1.99], [5.931, 5.957, 3.377], [3.924, 5.918, 4.719], [3.932, 3.951, 6.044], [5.906, 3.961, 7.439], [5.929, 5.957, 8.804], [3.976, 5.943, 10.141]]}}, "superlattice_before_relaxing": {"cell_A": [[7.914, 0.0, 0.0], [0.0, 7.914, 0.0], [0.0, 0.0, 32.893]], "symbols": ["Si", "Si", "Si", "Ge", "Ge", "Si", "Ge", "Ge", "Ge", "Ge", "Ge", "Si", "Ge", "Ge", "Ge", "Si", "Ge", "Si", "Ge", "Ge", "Ge", "Ge", "Ge", "Ge", "Si", "Ge", "Ge", "Ge", "Ge", "Ge", "Ge", "Si", "Si", "Si", "Si", "Ge", "Ge", "Ge", "Ge", "Si", "Ge", "Si", "Ge", "Ge", "Si", "Ge", "Ge", "Ge", "Si", "Si", "Si", "Ge", "Ge", "Si", "Si", "Si", "Si", "Si", "Si", "Si", "Ge", "Si", "Ge", "Si", "Si", "Si", "Si", "Si", "Ge", "Si", "Si", "Si", "Si", "Ge", "Ge", "Si", "Si", "Ge", "Si", "Si", "Si", "Si", "Si", "Ge", "Si", "Si", "Si", "Si", "Si", "Si", "Si", "Si", "Si", "Ge", "Ge", "Si"], "positions_A": [[0.004, 7.892, 0.724], [1.951, 0.013, 2.084], [1.977, 1.952, 3.439], [0.03, 1.969, 4.843], [0.031, 7.885, 6.27], [1.979, 7.901, 7.675], [1.974, 1.949, 9.043], [0.004, 1.942, 10.475], [0.009, 3.98, 0.674], [2.001, 3.941, 2.084], [1.952, 5.961, 3.471], [0.005, 5.942, 4.864], [0.004, 3.984, 6.234], [1.969, 3.97, 7.673], [1.979, 5.967, 9.096], [0.009, 5.971, 10.481], [3.953, 7.888, 0.73], [5.963, 7.903, 2.064], [5.936, 1.948, 3.443], [3.927, 1.96, 4.843], [3.927, 7.912, 6.293], [5.936, 7.904, 7.669], [5.94, 1.974, 9.066], [3.952, 1.995, 10.474], [3.948, 3.984, 0.682], [5.914, 3.97, 2.062], [5.963, 5.968, 3.478], [3.953, 5.952, 4.864], [3.952, 3.957, 6.257], [5.944, 3.966, 7.668], [5.935, 5.94, 9.119], [3.948, 5.923, 10.481], [0.004, 7.892, 11.869], [1.951, 0.013, 13.229], [1.977, 1.952, 14.585], [0.03, 1.969, 15.988], [0.009, 3.98, 11.819], [2.001, 3.941, 13.229], [1.952, 5.961, 14.616], [0.005, 5.942, 16.009], [3.953, 7.888, 11.875], [5.963, 7.903, 13.209], [5.936, 1.948, 14.589], [3.927, 1.96, 15.988], [3.948, 3.984, 11.827], [5.914, 3.97, 13.207], [5.963, 5.968, 14.623], [3.953, 5.952, 16.009], [0.003, 0.008, 17.398], [1.986, 7.911, 18.729], [2.006, 1.978, 20.044], [0.003, 1.969, 21.388], [0.005, 7.893, 22.812], [1.983, 0.024, 24.162], [1.983, 1.977, 25.488], [0.01, 1.976, 26.826], [0.023, 3.951, 17.371], [1.982, 3.96, 18.721], [1.982, 5.936, 20.067], [0.032, 5.942, 21.417], [0.027, 3.975, 22.782], [2.007, 3.932, 24.14], [1.988, 5.936, 25.496], [7.897, 5.939, 26.853], [3.953, 0.004, 17.393], [5.927, 0.025, 18.716], [5.906, 1.957, 20.071], [3.952, 1.996, 21.409], [3.952, 0.007, 22.79], [5.931, 7.911, 24.178], [5.932, 1.958, 25.514], [3.948, 1.972, 26.831], [3.933, 3.954, 17.366], [5.932, 3.931, 18.708], [5.931, 5.957, 20.095], [3.924, 5.918, 21.437], [3.932, 3.951, 22.762], [5.906, 3.961, 24.156], [5.929, 5.957, 25.522], [3.976, 5.943, 26.859], [0.003, 0.008, 28.181], [1.986, 7.911, 29.512], [2.006, 1.978, 30.828], [0.003, 1.969, 32.171], [0.023, 3.951, 28.154], [1.982, 3.96, 29.505], [1.982, 5.936, 30.85], [0.032, 5.942, 32.2], [3.953, 0.004, 28.176], [5.927, 0.025, 29.5], [5.906, 1.957, 30.855], [3.952, 1.996, 32.193], [3.933, 3.954, 28.149], [5.932, 3.931, 29.491], [5.931, 5.957, 30.878], [3.924, 5.918, 32.22]]}, "superlattice_after_relaxing": {"cell_A": [[7.914, 0.0, 0.0], [0.0, 7.914, 0.0], [0.0, 0.0, 32.893]], "symbols": ["Si", "Si", "Si", "Ge", "Ge", "Si", "Ge", "Ge", "Ge", "Ge", "Ge", "Si", "Ge", "Ge", "Ge", "Si", "Ge", "Si", "Ge", "Ge", "Ge", "Ge", "Ge", "Ge", "Si", "Ge", "Ge", "Ge", "Ge", "Ge", "Ge", "Si", "Si", "Si", "Si", "Ge", "Ge", "Ge", "Ge", "Si", "Ge", "Si", "Ge", "Ge", "Si", "Ge", "Ge", "Ge", "Si", "Si", "Si", "Ge", "Ge", "Si", "Si", "Si", "Si", "Si", "Si", "Si", "Ge", "Si", "Ge", "Si", "Si", "Si", "Si", "Si", "Ge", "Si", "Si", "Si", "Si", "Ge", "Ge", "Si", "Si", "Ge", "Si", "Si", "Si", "Si", "Si", "Ge", "Si", "Si", "Si", "Si", "Si", "Si", "Si", "Si", "Si", "Ge", "Ge", "Si"], "positions_A": [[0.017, 7.898, 0.711], [1.953, 0.023, 2.077], [1.977, 1.953, 3.435], [0.028, 1.969, 4.832], [0.031, 7.882, 6.259], [1.977, 7.9, 7.671], [1.973, 1.947, 9.043], [0.004, 1.941, 10.481], [0.009, 3.975, 0.659], [2.005, 3.93, 2.064], [1.955, 5.959, 3.449], [0.004, 5.943, 4.842], [0.003, 3.987, 6.223], [1.969, 3.972, 7.669], [1.978, 5.968, 9.099], [0.007, 5.972, 10.486], [3.94, 7.916, 0.699], [5.96, 7.907, 2.032], [5.936, 1.945, 3.425], [3.929, 1.96, 4.833], [3.926, 7.911, 6.287], [5.936, 7.902, 7.666], [5.941, 1.975, 9.066], [3.952, 1.994, 10.481], [3.949, 3.954, 0.646], [5.909, 3.966, 2.039], [5.958, 5.971, 3.452], [3.953, 5.952, 4.851], [3.954, 3.958, 6.25], [5.945, 3.968, 7.664], [5.935, 5.939, 9.122], [3.948, 5.923, 10.487], [0.001, 7.889, 11.875], [1.948, 0.01, 13.232], [1.976, 1.943, 14.584], [0.036, 1.969, 16.001], [0.011, 3.982, 11.827], [2.001, 3.945, 13.245], [1.947, 5.97, 14.634], [0.005, 5.943, 16.046], [3.956, 7.885, 11.885], [5.966, 7.901, 13.225], [5.937, 1.953, 14.598], [3.919, 1.958, 15.996], [3.946, 3.986, 11.835], [5.914, 3.972, 13.213], [5.966, 5.962, 14.641], [3.952, 5.954, 16.032], [0.007, -0.015, 17.394], [1.983, 7.908, 18.733], [2.003, 1.979, 20.041], [0.001, 1.971, 21.386], [0.002, 7.893, 22.813], [1.984, 0.025, 24.164], [1.984, 1.979, 25.492], [0.011, 1.977, 26.83], [0.035, 3.971, 17.355], [1.981, 3.963, 18.72], [1.983, 5.935, 20.071], [0.029, 5.94, 21.415], [0.025, 3.975, 22.784], [2.008, 3.931, 24.14], [1.989, 5.934, 25.499], [7.898, 5.939, 26.858], [3.949, 0.004, 17.406], [5.93, 0.022, 18.709], [5.909, 1.96, 20.058], [3.954, 1.997, 21.401], [3.954, 0.009, 22.788], [5.929, 7.911, 24.184], [5.932, 1.959, 25.52], [3.948, 1.974, 26.838], [3.92, 3.952, 17.355], [5.932, 3.932, 18.683], [5.929, 5.953, 20.087], [3.926, 5.917, 21.437], [3.933, 3.949, 22.761], [5.905, 3.961, 24.16], [5.928, 5.956, 25.528], [3.976, 5.94, 26.867], [0.005, 0.009, 28.183], [1.988, 7.913, 29.515], [2.006, 1.975, 30.836], [0.007, 1.939, 32.191], [0.024, 3.95, 28.161], [1.978, 3.96, 29.517], [1.979, 5.942, 30.857], [0.037, 5.974, 32.223], [3.953, 0.004, 28.178], [5.927, 0.026, 29.497], [5.909, 1.946, 30.866], [3.951, 1.99, 32.202], [3.935, 3.954, 28.165], [5.937, 3.931, 29.51], [5.936, 5.97, 30.889], [3.921, 5.924, 32.222]]}, "run_times": ["r²SCAN+rVV10 relaxation of a strained layer in VASP, 2 runs (32 atoms): 1,113 to 1,585 s each on 16 vCPUs (AMD EPYC, Intel Xeon).", "r²SCAN and HSE06 levels of a strained layer in VASP, 2 runs (32 atoms): 810 to 3,224 s each on 16 vCPUs (AMD EPYC).", "r²SCAN levels of a strained layer, without and with spin–orbit coupling, in VASP, 2 runs (32 atoms): 360 to 714 s each on 16 vCPUs (Intel Xeon).", "r²SCAN relaxation of the superlattice in VASP (96 atoms): 692 s on 60 vCPUs (AMD EPYC)."]}